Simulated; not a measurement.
{"formula": "CsPuO4", "space_group": "P2_1/c", "property": "Bader charges", "method": {"name": "r²SCAN+U (U = 1 eV on Pu), with Bader's analysis of the density", "program": "our DFT code", "known_error": "In our tests on over 100 crystals, our DFT code's and VASP's mean charges of an element differed by 0.01 e in the median, and by about 0.3 e at most, in perchlorates, where our DFT code's match a calculation with all the electrons."}, "notes": ["Sites are numbered by element in the order of the structure's list, and are given only where an element's atoms differ by 0.05 e or more.", "A Bader charge is not an oxidation state: in a salt it's usually smaller, and in an alloy it also counts how the atoms share the space.", "Our own script averages the atoms' charges, and gives any maximum of the density on a bond between two like atoms of a non-metal or metalloid to those atoms.", "The values leave out spin–orbit coupling.", "The remaining notes are on the crystal's structure and ground state.", "With spin–orbit coupling a gap in r²SCAN+U is usually too narrow, so it needn't be nearer the real one than the gap without.", "r²SCAN+U can choose the wrong magnetic order, or give one to a crystal that really has none."], "caution": "The crystal's structure or ground state is in some doubt; see the notes after the results.", "structure": {"cell": {"a": 6.434, "b": 8.265, "c": 8.331, "beta": 91.29}, "sites": [["Cs", "4e", 0.4789, 0.2171, 0.2459], ["Pu", "2a", 0, 0, 0], ["Pu", "2c", 0, 0, 0.5], ["O", "4e", 0.0718, 0.5136, 0.2262], ["O", "4e", 0.0882, 0.2241, 0.0033], ["O", "4e", 0.2663, 0.5596, 0.5408], ["O", "4e", 0.2677, 0.5436, 0.9546]], "relaxed_in": "r²SCAN+U (U = 1 eV on Pu)", "starting_structure": "a guess, made by putting other elements into another crystal's structure, and relaxing or resizing it with learned potentials"}, "values": {"mean_charges_e": {"Cs": 0.91, "Pu": 2.79, "O": -0.93}, "charges_of_unlike_sites_e": {"O1": -0.97, "O2": -0.98, "O3": -0.88, "O4": -0.88}, "mean_basin_volumes_Å3": {"Cs": 33.8, "Pu": 13.7, "O": 15.8}}, "ground_state": {"method": "r²SCAN+U", "program": "our DFT code", "energy_above_hull_meV_per_atom": 0, "magnetic_order": "ferrimagnetic"}, "notes_on_the_results": {"notes": ["The remaining notes are on the crystal's structure and ground state.", "The ground state's moments on plutonium are the spins alone, without the orbital moments that spin–orbit coupling brings. The real moments on plutonium, and their order, may be quite different, or they may vanish.", "Its opposed Pu moments are equal, as in an antiferromagnet, and it counts as ferrimagnetic only because no symmetry relates their sites."]}, "run_times": {"this_property": ["Our DFT code, r²SCAN+U single point with Bader charges (24 atoms, 112 k-points, spin-polarised): 58 s on 16 vCPUs (AMD EPYC)."]}}